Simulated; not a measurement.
{"formula": "Y3Ru3Ge2Si", "space_group": "P-62m", "property": "optical response and colour of a metal", "method": {"name": "r²SCAN", "program": "dft", "known_error": "In our tests on 21 metals, its reflectance near 633 nm missed the measured one by 4 percentage points in the median, but by 19 to 28 in copper, TiN and AuAl₂, and in an earlier test by 38 in VN."}, "notes": ["The spectrum is that of independent particles, without local fields or spin–orbit coupling. The free electrons' damping isn't calculated, but taken as 0.1 eV. The transitions between bands are smeared by 0.1 eV, and their lifetimes, which would smooth peaks and dips, are left out.", "A reflectance is a flat surface's at normal incidence, and the colour is that of its mirror reflection in daylight. They and ε are means over polarisations. The film is free-standing and has that mean ε, and the sunlight is AM1.5G. The sphere is far smaller than the wavelength, and a value for a range is a mean over photon energy. The dip is the lowest clear local minimum from 390 to 750 nm, and its place is only rough.", "The lowest plasmon is taken as the first energy at which ε₁ rises through zero with an ε₂ under 2, or under 5 if that zero is sharp. The strongest peak of energy loss can lie far higher. Over 8 eV ε₁ often grazes zero, so the plasmon can be many eV wide, and another zero could have counted. Its energy hasn't been tested against measurement."], "caution": "Some of these results are doubtful; see the notes after them.", "values": {"unscreened_plasma_energy_of_free_electrons_eV": 3.04, "least_unscreened_plasma_energy_over_polarisations_eV": 1.04, "polarisation_of_plasmon_and_onset": "along c", "lowest_plasmon_eV": 17.62, "interband_onset_eV": null, "reflectance_percent": {"450 nm": 42, "550 nm": 48, "633 nm": 55, "650 nm": 57}, "permittivity_at_633_nm": {"ε1": 1.6, "ε2": 16}, "dip_in_reflectance": {"wavelength_nm": 420, "reflectance_percent": 40}, "interband_ε2": {"0.5 eV": 4.2, "0.75 eV": 29, "1 eV": 30, "1.25 eV": 24, "1.5 eV": 25, "2 eV": 14, "3 eV": 13, "5 eV": 8.9}, "colour_CIELAB": {"L*": 75, "a*": 3, "b*": 7, "C*": 7}, "sunlight_absorbed_by_an_opaque_piece_percent": 46, "daylight_through_a_10_nm_film_percent": 30, "width_of_hyperbolic_range_eV": 0.15, "absorption_of_a_small_sphere_in_water_um2_per_um3": {"400 to 700 nm": 16, "700 to 1350 nm": 3.0}, "mean_interband_ε2_from_800_to_2500_nm": 24}, "structure": {"cell": {"a": 7.233, "c": 3.582}, "sites": [["Y", "3f", 0.3962, 0, 0], ["Ru", "3g", 0.7636, 0, 0.5], ["Ge", "2d", "1/3", "2/3", 0.5], ["Si", "1a", 0, 0, 0]], "relaxed_in": "r²SCAN", "starting_structure": "a guess, made by putting other elements into another crystal's structure, and relaxing or resizing it with learned potentials"}, "ground_state": {"method": "r²SCAN", "program": "dft", "energy_above_hull_meV_per_atom": 15, "magnetic_order": "none"}, "notes_on_the_results": {"notes": ["The free electrons' plasma energy is 3.04 eV (1.0 across c and 5.0 along c). The plasmon is given for light polarised along c, where the crystal conducts best. That polarisation's ε₁ first rises through zero at 0.58 eV, but with an ε₂ of 27 that is too damped to count as a plasmon. The lowest zero that is sharp, or has little loss, is the plasmon at 17.62 eV.", "Up to 8 eV, the mean ε₂ of the transitions between bands has a local peak of 33 at 0.9 eV. For light polarised along c, the ε₂ of the transitions between bands is already over 1 at 0.3 eV, the lowest energy that is looked at, so no onset is given. A clear window, in which it stays under 1 just above the plasmon, is looked for only where the plasmon lies under 5 eV.", "At 633 nm, by axis, ε is 7.0 + 19i across c and −9.3 + 8.5i along c. Depending on the polarisation, it reflects 49% across c and 68% along c, a contrast of 20 points by the unrounded values.", "The absorption of a small sphere of it in water has no strong, clear peak between 0.5 and 5 eV, but rises to 52 μm² per μm³ by 5 eV. The sphere's plasmon needs ε₁ near −3.5 and a small ε₂.", "From 0.37 eV to 0.52 eV the crystal is hyperbolic: ε₁ is negative for one polarisation and positive for another, and in both larger in size than ε₂. The loss matters least at 0.43 eV, where ε is 15 + 6.8i across c and −78 + 36i along c. Its lower end is set by the positive ε₁, and just beyond it ε is 12 + 12i across c. Its upper end is set by the negative ε₁, and just beyond it ε is −22 + 25i along c.", "Its free electrons move almost only along one direction. Such a metal often opens a gap by a Peierls distortion, which needs a larger cell or less symmetry than the relaxation allows."]}, "run_times": {"this_property": ["r²SCAN single point with independent-particle optics (9 atoms, 432 k-points, 136 bands, k·p interpolation between the k-points): 1.9 min on 4 vCPUs (AMD EPYC)."]}}